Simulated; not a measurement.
{"formula": "RbSc(SO4)2", "space_group": "P-3m1", "property": "effective masses", "method": {"name": "r²SCAN without spin–orbit coupling or phonons, as the bare bands' conductivity masses, averaged over each edge's carriers at 300 K", "program": "The DFT code and BoltzTraP2 26.3.1", "known_error": "We have no test on bands as narrow as its holes', whose masses depend strongly on the functional, and whose real carriers often hop as small polarons, while in our tests the electrons' masses of 12 semiconductors were 8% off HSE06's."}, "notes": ["A carrier's mass is the harmonic mean over directions.", "The distance to the next band is the least at one k-point, among the states within 0.1 eV of the edge.", "The remaining notes are on the crystal's structure and ground state.", "The gap in r²SCAN is typically 20 to 30% too narrow, by our tests."], "values": {"electron_mass_mₑ": 1.6, "electron_masses_by_direction_mₑ": {"in the ab plane": 1.1, "along c": 16}, "electron_density_of_states_mass_mₑ": 2.0, "effective_density_of_conduction_states_at_300_K_per_cm3": 7.1e+19, "conduction_bottom_at": "Γ", "distance_to_the_next_conduction_band_eV": 0.28, "hole_mass_mₑ": 4.4, "hole_masses_by_direction_mₑ": {"in the ab plane": 4.0, "along c": 5.4}, "hole_density_of_states_mass_mₑ": 17, "effective_density_of_valence_states_at_300_K_per_cm3": 1.8e+21, "valence_top_at": "A", "distance_to_the_next_valence_band_eV": 0.0}, "structure": {"cell": {"a": 5.261, "c": 7.979}, "sites": [["Rb", "1a", 0, 0, 0], ["Sc", "1b", 0, 0, 0.5], ["S", "2d", "1/3", "2/3", 0.2777], ["O", "2d", "1/3", "2/3", 0.0965], ["O", "6i", 0.1809, 0.8191, 0.343]], "relaxed_in": "r²SCAN", "starting_structure": "a calculated one from the Materials Cloud three-dimensional crystals database, as copied in the data set Massive Atomic Diversity"}, "ground_state": {"method": "r²SCAN", "program": "dft", "energy_above_hull_meV_per_atom": 10, "magnetic_order": "none"}, "notes_on_the_results": {"notes": ["Two bands meet at the valence top.", "The remaining notes are on the crystal's structure and ground state.", "The crystal lies 10 meV per atom above another structure of this formula, one from OQMD in space group P-3."]}, "run_times": {"this_property": ["r²SCAN single point with band energies (12 atoms, 75 k-points, bands at 50 k-points): 16 s on 4 vCPUs (AMD EPYC).", "r²SCAN single point with band energies, 3 runs (12 atoms, 75 k-points): from 9 s (bands at 247 k-points) to 14 s (bands at 320 k-points) on 16 vCPUs (AMD EPYC), summing to 32 s.", "BoltzTraP2, band interpolation and Boltzmann transport (12 atoms, 9 bands, 261 irreducible k-points): 5 s on 4 vCPUs (Intel Xeon).", "Together these used 9.9 vCPU-minutes."]}}